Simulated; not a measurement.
{"step": "CH3CH* → CH3C* + H*", "face": "Pt(111)", "about": "Part of a network of reactions for the thermal atomic layer deposition of Pt on itself. The slab was cut from the crystal at rev-vdW-DF2's lattice (a = 3.954 Å), and is 6.8 Å thick, with its lowest 50% of atoms held. In rev-vdW-DF2's tests of this slab with Cl, CO and an adatom, a finer k-mesh than the energies' moved an energy of adsorption by up to 0.02 eV (1.5%), a wider cell (where the site was the same) by 0.03 eV (1.7%), and more held layers by 0.04 eV (2.7%), where the percentages are of those energies' mean size.", "method": "Plane-wave PAW DFT in our DFT code. rev-vdW-DF2 made the structures and vibrations, from starts that learned potentials proposed, and r²SCAN+rVV10, optB88-vdW and RPBE are single points on those structures. optB88-vdW is close kin to rev-vdW-DF2, so their agreement shows little, and RPBE has no dispersion, so it binds large fragments too weakly. A star marks what is adsorbed. Each fragment is alone in its cell on a clean face, where a film that grows is crowded and rough. Energies are electronic, with no zero-point energy unless they say so. The slab is Pt76, with its lowest 38 atoms held, in a cell of 1.29 nm² by 22.5 Å, with a dipole correction. Its k-mesh is 2×2 shifted for structures and 3×3 shifted for energies, which are extrapolated from a Gaussian smearing of 0.2 eV. Each energy had a search for lower electronic states. rev-vdW-DF2's also tested for a magnet, and the other methods have spin only where it found one. Wavenumbers are with the slab held still, so by the reduced mass the stretch of a bond to one of its atoms is too low, by up to about half where that atom is much the lighter. Reactants and products are each at their lowest found, and apart, from runs that aren't among those timed here. Atoms count as bonded within 1.22 times the sum of their covalent radii plus 0.1 Å, and hollows of different stacking aren't told apart.", "search": "The learned potential PET-MAD began 18 scans and 40 guesses with the bonds half made, and refined the lowest, which it also tried at 24 other places. Another learned potential climbed from 32 copies of the lowest tops. DFT tried 2 of the lowest paths, and a lower one may exist. Moves between sites and conformers are taken to be faster than the step. One calculator jumped between all these structures, which is the likely cause of any warning on its trajectory's energy.", "known_errors": ["Against 15 barriers of small molecules on Ru, Rh, Ir and NiAl, derived from measurements (three are those of functionals that match molecular beams, one of them RPBE), the mean absolute error was 0.41 eV (46% of the mean size) in rev-vdW-DF2, 0.50 (55%) in r²SCAN+rVV10, 0.35 (39%) in optB88-vdW and 0.16 (18%) in RPBE. On average rev-vdW-DF2 put the 7 from the gas 0.56 eV (77%) too low, the 5 splittings on the surface 0.29 eV (31%) too low and the 3 recombinations 0.28 eV (22%) too high. In rev-vdW-DF2, 29 differences between them of over 0.2 eV (0.87 on average) were 58% off, and 86% had the right sign. So rev-vdW-DF2 missed our pass mark (0.2 eV and 25%, with differences under 50% off and 85% right in sign). RPBE met it. Trends between faces are barely tested. No measured case had a halogen, a precursor or a large ligand, or was on Mo or a silicide.", "A random 162 steps were searched again on PET-MAD alone, about three times as hard and from another seed. In rev-vdW-DF2 its top was over 0.1 eV lower (about 14% of a typical barrier) in 24, and that much higher in 11. Only 10 of the lower ones were converged saddles that lead to the products, and those were at most 0.5 eV lower.", "As a test of the program alone, VASP made r²SCAN+rVV10 single points on the same structures for 1099 steps of smaller fragments without spin. Its barriers differed from our DFT code's by a mean 0.004 eV (0.6% of their mean size), and by at most 0.03."], "outcome": "The top is a saddle that was converged on DFT's forces, with a negative curvature along its mode. DFT relaxations from its two sides gave the structures before and after it. Those could stop at 0.05 eV/Å, so either may be a shelf and no true minimum.", "top_above_the_reactants_eV": {"rev-vdW-DF2": 0.17, "r²SCAN+rVV10": 0.11, "optB88-vdW": 0.26, "RPBE": 0.21, "range": "0.15 eV, 80% of their mean size (0.15 eV without RPBE)"}, "reaction_energy_eV": {"rev-vdW-DF2": -0.82, "r²SCAN+rVV10": -0.95, "optB88-vdW": -0.71, "RPBE": -0.77, "range": "0.24 eV, 30% of their mean size (0.24 eV without RPBE)", "signs": "agree"}, "rates": {"about": "By transition-state theory, at kT/h over the highest in free energy of the top and the two sides, with no tunnelling, diffusion or count of equivalent paths. Where two fragments meet, a constant is per site, and is to be multiplied by both coverages. The adsorbate's atoms vibrate harmonically on a rigid slab, with imaginary modes and those under 50 cm⁻¹ raised to that, which understates the entropy of what is loosely bound.", "°C": [200, 300, 400], "forward": {"rev-vdW-DF2_zero_point_change_to_the_top_eV": -0.08, "rev-vdW-DF2_prefactor_over_the_top_at_300_°C_per_s": "3.4e+12", "log10_rate_constant_per_s": {"rev-vdW-DF2": [11.5, 11.7, 11.9], "r²SCAN+rVV10": [12.2, 12.3, 12.4], "optB88-vdW": [10.6, 10.9, 11.2], "RPBE": [11.1, 11.4, 11.6], "range": [1.6, 1.4, 1.2], "range_without_RPBE": [1.6, 1.4, 1.2]}}, "backward": {"rev-vdW-DF2_zero_point_change_to_the_top_eV": 0.06, "rev-vdW-DF2_prefactor_over_the_top_at_300_°C_per_s": "3.7e+12", "log10_rate_constant_per_s": {"rev-vdW-DF2": [1.4, 3.4, 4.7], "r²SCAN+rVV10": [0.7, 2.8, 4.2], "optB88-vdW": [1.6, 3.5, 4.9], "RPBE": [1.5, 3.4, 4.8], "range": [0.9, 0.7, 0.7], "range_without_RPBE": [0.9, 0.7, 0.7]}}}, "in_rev-vdW-DF2": {"apart": {"CH3CH*": "C to 2 Pt", "CH3C*": "C to 3 Pt", "H*": "H to 3 Pt"}, "along_the_path": {"before": {"eV_against_the_top_on_the_structures_mesh": -0.17, "parting_C1–H2_Å": 1.1, "bonded": "C to 2 Pt"}, "top": {"eV_against_the_top_on_the_structures_mesh": 0.0, "parting_C1–H2_Å": 1.29, "bonded": "C to 3 Pt; H to 1 Pt"}, "after": {"eV_against_the_top_on_the_structures_mesh": -0.75, "parting_C1–H2_Å": 2.56, "bonded": "C to 3 Pt; H to 1 Pt"}}, "at_the_top": {"bonds_to_the_slab_Å": {"C1–Pt(s)": [2.02, 2.02, 2.29], "H2–Pt(s)": [1.71]}, "own_bonds_Å": {"C1–H2": 1.29, "C1–C3": 1.51, "C3–H4": 1.1, "C3–H5": 1.1, "C3–H6": 1.1}, "bader_charge_e": -0.02, "bader_charges_e": {"C1": -0.21, "H2": 0.03, "C3": 0.04, "H4": 0.04, "H5": 0.05, "H6": 0.04}, "work_function_eV": {"clean": 5.95, "with_it": 5.4}, "d_band_centre_of_the_bonded_atoms_when_clean_eV": -2.18, "largest_move_of_a_slab_atom_Å": 0.15, "wavenumbers_cm-1": "42i 141 203 268 409 433 601 920 971 999 1171 1332 1403 1403 1779 2921 2987 3008", "structure_Å": "C1 0.00 0.00 1.37; H2 -0.49 -1.16 1.65; C3 0.18 0.43 2.81; H4 -0.79 0.44 3.33; H5 0.61 1.44 2.84; H6 0.85 -0.26 3.34; Pt(s) -1.05 1.18 0.11; Pt(s) 1.58 0.05 0.11; Pt(s) -0.75 -1.72 0.06"}}, "run_times": ["a search for a fragment's poses with the learned potential PET-MAD (82 atoms): 253 s on 16 vCPUs (Intel Xeon).", "a search for a step's saddles with the learned potential PET-MAD (82 atoms): 1,109 s on 16 vCPUs (AMD EPYC).", "rev-vdW-DF2 search for a saddle and its ends in our DFT code, with the learned potential PET-MAD choosing the steps (82 atoms): 2,728 s on 16 vCPUs (Intel Xeon).", "rev-vdW-DF2 relaxation of a slab in our DFT code (76 atoms): 85 s on 16 vCPUs (Intel Xeon).", "rev-vdW-DF2 single point on a slab in our DFT code, with a search for lower electronic states, 3 runs (76 to 82 atoms): 46 to 1,880 s each on 16 vCPUs (AMD EPYC, Intel Xeon).", "r²SCAN+rVV10 single point on a slab in our DFT code, with a search for lower electronic states, 2 runs (76 to 82 atoms): 208 to 254 s each on 16 vCPUs (AMD EPYC).", "optB88-vdW single point on a slab in our DFT code, with a search for lower electronic states, 2 runs (76 to 82 atoms): 71 to 144 s each on 16 vCPUs (AMD EPYC).", "RPBE single point on a slab in our DFT code, with a search for lower electronic states, 2 runs (76 to 82 atoms): 78 to 214 s each on 16 vCPUs (AMD EPYC, Intel Xeon).", "searches for saddles and their ends with a learned potential, and not DFT (82 atoms): 11 s on one shared H100.", "rev-vdW-DF2 force constants of an adsorbate by finite differences in our DFT code (82 atoms): 1,193 s on 16 vCPUs (Intel Xeon)."]}